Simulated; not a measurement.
{"material": "amorphous Nb₀.₆Ti₀.₄O₂.₃ on 4H-SiC", "family": "amorphous insulators on GaN and silicon carbide", "design": {"channel": "4H-SiC", "host": "Nb", "guest": "Ti", "share": 0.4, "nitrogen": 0}, "what": "one cell of amorphous Nb₀.₆Ti₀.₄O₂.₃", "formula": "Nb18Ti12O69", "method": "Quenched from the melt with the learned potential PET-MAD, which also gave the vibrations, and relaxed with its cell in r²SCAN (our DFT code). The gap with vibrations is from one snapshot, so its difference from the gap at rest is noisy. A gap is at Γ. It passes over one filled level for every 20 anions, and up to as many empty ones that are spread over fewer than ten atoms. The optical permittivity is from r²SCAN in VASP.", "check_against_measurements": {"summary": "Barriers for holes were compared with 18 photoemission values from three groups, mostly of simple oxides on GaN. A change of insulator within one group's values was 0.63 eV off, against 1.03 eV for predicting no change, but among the metal oxides alone it was hardly better than predicting no change. Barriers for electrons failed the same check (1.6 eV off, no better than no change), and oxynitrides, the interface's own dipole and the other properties are unchecked.", "properties": {"barrier for holes": {"bar": "missed, with an error in a change of 0.63 eV, where 0.5 was allowed and predicting no change gives 1.03", "least_change_taken_as_resolved": "0.65 eV"}}, "failed": {"barrier for electrons": "an error in a change of 1.63 eV, against a bar of 0.50 and 1.60 for predicting no change"}}, "known_limit": "Against 12 measured cases on GaN and SiC, ten of this method's conduction edges were within about 0.8 eV, as often high as low. MgO's was about 3 eV too low, and that of an oxide of Al and Ti 1.5 eV too high. So a change in the barrier for electrons between insulators was no better than predicting none.", "caveats": ["By our own rule, a cell is partly crystallised if its cations' strongest Bragg peak is over half a perfect crystal's. Glassy ones have 0.15 to 0.4 of it, and some lie between.", "The hybrid's gaps of these glasses can miss those of real films by about 2 eV either way. Silica's is 9.9 eV against a measured 8.9 (Afanas'ev and Stesmans, 2000), and MgO's barriers on GaN are 2.3 eV for holes and 0.1 for electrons, against a measured 1.2 and 2.8 (Supardan and colleagues, 2019)."], "quench_ps": 13.8, "partly_crystallised": false, "density_g_cm3": 3.08, "optical_permittivity_zz": 3.772, "gap_ev": {"r2scan": 3.441, "hse06": 4.517, "dielectric_dependent_pbe0": 5.422, "dielectric_dependent_pbe0_with_vibrations": 5.022}, "cations": {"Nb": {"anions_around": 5.5, "median_bond_angstrom": 1.965}, "Ti": {"anions_around": 5.167, "median_bond_angstrom": 1.885}}, "largest_force_left_ev_angstrom": 0.069, "structure_from_learned_potential": {"lattice_angstrom": [[12.24, 0.0, 0.0], [0.0, 12.24, 0.0], [0.0, 0.0, 12.24]], "sites_fractional": [["O", 0.1487, 0.1405, 0.2664], ["Ti", 0.9954, 0.7545, 0.1937], ["O", 0.5099, 0.1091, 0.7634], ["O", 0.6666, 0.0896, 0.4838], ["Ti", 0.2494, 0.225, 0.1862], ["O", 0.6976, 0.9796, 0.7164], ["O", 0.5226, 0.3918, 0.4544], ["Ti", 0.8513, 0.5966, 0.3663], ["O", 0.6325, 0.2434, 0.899], ["O", 0.3783, 0.1599, 0.1893], ["Nb", 0.381, 0.9055, 0.5765], ["O", 0.913, 0.3857, 0.6387], ["O", 0.3283, 0.9486, 0.1215], ["O", 0.7341, 0.2034, 0.6706], ["O", 0.2129, 0.8929, 0.3337], ["Nb", 0.6429, 0.383, 0.3546], ["Nb", 0.1376, 0.7568, 0.6883], ["Nb", 0.1816, 0.2974, 0.5245], ["O", 0.2497, 0.1584, 0.7967], ["Nb", 0.2506, 0.0938, 0.9319], ["O", 0.7278, 0.5124, 0.3458], ["O", 0.3239, 0.9516, 0.8685], ["O", 0.5431, 0.9692, 0.0172], ["Nb", 0.9917, 0.5087, 0.5962], ["O", 0.1459, 0.7285, 0.2029], ["O", 0.5467, 0.9663, 0.5847], ["O", 0.6888, 0.7667, 0.6128], ["O", 0.01, 0.8151, 0.3499], ["O", 0.8815, 0.1668, 0.4895], ["O", 0.2735, 0.7332, 0.7701], ["O", 0.2125, 0.7978, 0.0008], ["O", 0.1294, 0.432, 0.5804], ["Nb", 0.0206, 0.1609, 0.3427], ["O", 0.7957, 0.2428, 0.0641], ["O", 0.4509, 0.8169, 0.6806], ["O", 0.5231, 0.2545, 0.3139], ["O", 0.5585, 0.1891, 0.0871], ["O", 0.2314, 0.8391, 0.5672], ["O", 0.4545, 0.7583, 0.9569], ["O", 0.0274, 0.8098, 0.5784], ["Ti", 0.2058, 0.8625, 0.1822], ["Nb", 0.3789, 0.1909, 0.7025], ["Nb", 0.4382, 0.2542, 0.4471], ["O", 0.0755, 0.9096, 0.1337], ["O", 0.7539, 0.0641, 0.9009], ["O", 0.6166, 0.8036, 0.1451], ["Ti", 0.8217, 0.2781, 0.5746], ["O", 0.2087, 0.1965, 0.046], ["Nb", 0.3223, 0.8065, 0.8975], ["Ti", 0.584, 0.8336, 0.9974], ["O", 0.925, 0.9316, 0.9192], ["O", 0.4638, 0.3621, 0.0162], ["O", 0.3433, 0.0414, 0.6279], ["O", 0.8471, 0.9229, 0.5275], ["O", 0.9218, 0.6346, 0.2428], ["O", 0.954, 0.238, 0.227], ["O", 0.3341, 0.2945, 0.594], ["Ti", 0.6949, 0.1573, 0.0053], ["Nb", 0.6181, 0.1033, 0.6541], ["O", 0.1296, 0.0047, 0.9478], ["O", 0.3262, 0.3558, 0.1902], ["O", 0.8258, 0.7111, 0.4494], ["Nb", 0.8025, 0.0323, 0.4394], ["O", 0.5082, 0.2045, 0.5875], ["O", 0.7335, 0.3464, 0.4889], ["O", 0.0517, 0.026, 0.4366], ["O", 0.0645, 0.286, 0.4146], ["Nb", 0.778, 0.9208, 0.8613], ["O", 0.7405, 0.864, 0.0013], ["O", 0.9864, 0.7461, 0.0405], ["O", 0.5251, 0.995, 0.2439], ["O", 0.0997, 0.6153, 0.6719], ["O", 0.6991, 0.9397, 0.3444], ["O", 0.4441, 0.0984, 0.4217], ["Ti", 0.4468, 0.0356, 0.1206], ["O", 0.5668, 0.4257, 0.2162], ["Nb", 0.4751, 0.3155, 0.164], ["O", 0.6316, 0.8317, 0.8378], ["Ti", 0.4914, 0.2454, 0.9309], ["O", 0.078, 0.8128, 0.8152], ["O", 0.7317, 0.2692, 0.2873], ["O", 0.9561, 0.5226, 0.4518], ["O", 0.4003, 0.1221, 0.9757], ["O", 0.293, 0.2728, 0.3984], ["Ti", 0.6012, 0.8544, 0.6884], ["Nb", 0.05, 0.8649, 0.9683], ["Ti", 0.8161, 0.1875, 0.2017], ["Nb", 0.8475, 0.7708, 0.6015], ["O", 0.7385, 0.0569, 0.136], ["Nb", 0.1005, 0.884, 0.4401], ["O", 0.8769, 0.068, 0.3045], ["O", 0.894, 0.6276, 0.641], ["O", 0.8495, 0.832, 0.7428], ["O", 0.854, 0.8448, 0.198], ["O", 0.4384, 0.8832, 0.4346], ["Nb", 0.7233, 0.9072, 0.1877], ["O", 0.1369, 0.1896, 0.6016], ["Ti", 0.5383, 0.9914, 0.393], ["O", 0.418, 0.2935, 0.8059]]}, "structure_after_r2scan": {"lattice_angstrom": [[12.369, -0.139, 0.177], [-0.139, 12.086, -0.101], [0.177, -0.101, 12.088]], "sites_fractional": [["O", 0.1527, 0.1363, 0.2685], ["Ti", 0.9948, 0.7499, 0.189], ["O", 0.5068, 0.1135, 0.7683], ["O", 0.6642, 0.0913, 0.4828], ["Ti", 0.2594, 0.2329, 0.2032], ["O", 0.6894, 0.9791, 0.7189], ["O", 0.5253, 0.3909, 0.459], ["Ti", 0.8577, 0.5902, 0.3639], ["O", 0.6413, 0.249, 0.8968], ["O", 0.3843, 0.1658, 0.1933], ["Nb", 0.3803, 0.9014, 0.5798], ["O", 0.9105, 0.3835, 0.6437], ["O", 0.3222, 0.9581, 0.1144], ["O", 0.7334, 0.1993, 0.6727], ["O", 0.2114, 0.8908, 0.3285], ["Nb", 0.6478, 0.3773, 0.3592], ["Nb", 0.1324, 0.7615, 0.6858], ["Nb", 0.1824, 0.2967, 0.5276], ["O", 0.2512, 0.1658, 0.8072], ["Nb", 0.252, 0.0997, 0.9435], ["O", 0.7341, 0.509, 0.3454], ["O", 0.3203, 0.9563, 0.8692], ["O", 0.5399, 0.9638, 0.0134], ["Nb", 0.9905, 0.5068, 0.597], ["O", 0.142, 0.7251, 0.1947], ["O", 0.545, 0.9625, 0.5852], ["O", 0.6882, 0.763, 0.6132], ["O", 0.0094, 0.8094, 0.3479], ["O", 0.8805, 0.1678, 0.4843], ["O", 0.2637, 0.7368, 0.7665], ["O", 0.2059, 0.8036, 0.9994], ["O", 0.1272, 0.4326, 0.5829], ["Nb", 0.0227, 0.1584, 0.3412], ["O", 0.8011, 0.2501, 0.0646], ["O", 0.4464, 0.8136, 0.6847], ["O", 0.531, 0.2527, 0.3151], ["O", 0.5639, 0.1872, 0.0852], ["O", 0.2275, 0.8408, 0.5655], ["O", 0.4446, 0.7583, 0.9548], ["O", 0.0223, 0.8076, 0.5757], ["Ti", 0.2003, 0.8627, 0.1741], ["Nb", 0.3784, 0.1937, 0.7077], ["Nb", 0.438, 0.2526, 0.4496], ["O", 0.0685, 0.9088, 0.1392], ["O", 0.7574, 0.0677, 0.8986], ["O", 0.6105, 0.7993, 0.1449], ["Ti", 0.8208, 0.2765, 0.5756], ["O", 0.2193, 0.2055, 0.0598], ["Nb", 0.3173, 0.8093, 0.8943], ["Ti", 0.577, 0.8255, 0.9969], ["O", 0.9186, 0.936, 0.9249], ["O", 0.4736, 0.3636, 0.0166], ["O", 0.3455, 0.0394, 0.6335], ["O", 0.8414, 0.9232, 0.5223], ["O", 0.9257, 0.6231, 0.236], ["O", 0.9617, 0.2364, 0.2242], ["O", 0.3335, 0.2918, 0.5938], ["Ti", 0.7001, 0.1643, 0.0048], ["Nb", 0.614, 0.1026, 0.653], ["O", 0.1278, 0.0127, 0.9592], ["O", 0.3411, 0.3653, 0.2008], ["O", 0.8291, 0.7096, 0.4459], ["Nb", 0.798, 0.0308, 0.4336], ["O", 0.5081, 0.2062, 0.5903], ["O", 0.7337, 0.3473, 0.4938], ["O", 0.0486, 0.0243, 0.4349], ["O", 0.0699, 0.2843, 0.4166], ["Nb", 0.7743, 0.9216, 0.8588], ["O", 0.7351, 0.8649, 0.0022], ["O", 0.9843, 0.745, 0.0345], ["O", 0.5183, 0.9942, 0.2405], ["O", 0.0913, 0.6176, 0.6743], ["O", 0.6932, 0.9408, 0.3383], ["O", 0.4443, 0.0971, 0.4242], ["Ti", 0.4468, 0.0383, 0.1157], ["O", 0.5812, 0.4255, 0.2174], ["Nb", 0.4839, 0.3192, 0.1656], ["O", 0.6319, 0.8241, 0.8381], ["Ti", 0.4997, 0.2467, 0.9255], ["O", 0.0733, 0.8242, 0.813], ["O", 0.7386, 0.2616, 0.2917], ["O", 0.9597, 0.5182, 0.4508], ["O", 0.4042, 0.1261, 0.9766], ["O", 0.2943, 0.2692, 0.3963], ["Ti", 0.5982, 0.8496, 0.6887], ["Nb", 0.0424, 0.8724, 0.9677], ["Ti", 0.8241, 0.1862, 0.1987], ["Nb", 0.8474, 0.7684, 0.5972], ["O", 0.743, 0.0569, 0.1321], ["Nb", 0.0987, 0.8825, 0.4372], ["O", 0.8796, 0.0627, 0.2989], ["O", 0.8894, 0.6273, 0.6403], ["O", 0.8489, 0.8391, 0.7405], ["O", 0.8492, 0.8361, 0.1959], ["O", 0.4363, 0.879, 0.4345], ["Nb", 0.7248, 0.9019, 0.1774], ["O", 0.135, 0.1889, 0.6065], ["Ti", 0.5372, 0.9879, 0.3879], ["O", 0.4248, 0.3019, 0.8052]]}, "run_times": ["r²SCAN and HSE06 on the channel's crystal in our DFT code (8 atoms): 8 s on 16 vCPUs (Intel Xeon).", "melt, quench and vibrations of the glass with PET-MAD, 6 runs (99 atoms): 2,162 to 2,311 s each on 4 vCPUs (AMD EPYC).", "r²SCAN relaxation of the glass in our DFT code, 6 runs (99 atoms): 244 to 879 s each on 16 vCPUs (Intel Xeon).", "levels of the glass in our DFT code, once with HSE06 and twice with dielectric-dependent PBE0, 6 runs (99 atoms): 373 to 665 s each on 16 vCPUs (Intel Xeon).", "melt and quench of the insulator on the channel with PET-MAD, 10 runs (279 atoms): 1,101 to 1,541 s each on 16 vCPUs (AMD EPYC).", "r²SCAN relaxation of the stack in our DFT code, 10 runs (375 atoms): 203 to 591 s each on 16 vCPUs (Intel Xeon)."]}